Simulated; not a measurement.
{"formula": "V6MnGe", "space_group": "Pm-3", "property": "plasma frequency and Fermi velocity", "method": {"name": "r²SCAN", "program": "The DFT code and BoltzTraP2 26.3.1", "known_error": "In our tests on 28 metals, its plasma frequencies missed the measured ones by 13% in the median and were mostly too high, most of all in the magnets Fe and FeSn, at 1.7 and 2.6 times the measured."}, "notes": ["BoltzTraP2 interpolated the bands from 295 irreducible k-points. The sums over the Fermi surface are at 300 K, without spin–orbit coupling. The plasma frequency is Drude's, unscreened. All electrons are taken to have one mean free path λ, which isn't calculated. Correlations that make electrons heavier are left out.", "These are the figures of the magnetic order that is given, and can change much with that order.", "The remaining notes are on the crystal's structure and ground state.", "r²SCAN can give a metal moments that are too large, or that the real one lacks, and can choose the wrong order."], "structure": {"cell": {"a": 4.713}, "sites": [["V", "6f", 0.2435, 0, 0.5], ["Mn", "1a", 0, 0, 0], ["Ge", "1b", 0.5, 0.5, 0.5]], "relaxed_in": "r²SCAN", "starting_structure": "a calculated one from the Alexandria database"}, "values": {"plasma_frequency_eV": 3.12, "rms_fermi_velocity_1e5_m_per_s": 2.53, "resistivity_times_mean_free_path_1e-16_ohm_m2": 13.7, "spin_polarisation_of_current_percent": 27}, "ground_state": {"method": "r²SCAN", "program": "dft", "energy_above_hull_meV_per_atom": 28, "magnetic_order": "ferrimagnetic"}, "notes_on_the_results": {"notes": ["The mean plasma frequency is 1.88 eV for the spin of the positive moments and 2.49 eV for the spin of the negative moments, which add in squares. In these sums the two spins have 0.39 and 0.38 states per eV and atom, with root-mean-square velocities of 2.14 and 2.87 × 10⁵ m/s. With one relaxation time, the current's spin polarisation is 27%, in favour of the spin of the negative moments."]}, "run_times": {"this_property": ["r²SCAN single point with band energies (8 atoms, 864 k-points, bands at 48 k-points, spin-polarised): 27 s on 4 vCPUs (AMD EPYC).", "r²SCAN single point with band energies, 4 runs (8 atoms, 864 k-points, spin-polarised): from 12 s (bands at 121 k-points) to 18 s (bands at 320 k-points) on 16 vCPUs (AMD EPYC), summing to 56 s.", "BoltzTraP2, band interpolation and Boltzmann transport, 3 runs (8 atoms, 15 bands): from 8 s (48 irreducible k-points) to 10 s (295 irreducible k-points) on 4 vCPUs (AMD EPYC), summing to 26 s.", "Together these used 18 vCPU-minutes."]}}